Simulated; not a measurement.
{"formula": "NaTiF4", "space_group": "Pbcn", "property": "effective masses", "method": {"name": "r²SCAN+U without spin–orbit coupling or phonons, as the bare bands' conductivity masses, averaged over each edge's carriers at 300 K", "program": "The DFT code and BoltzTraP2 26.3.1"}, "notes": ["A carrier's mass is the harmonic mean over directions.", "The distance to the next band is the least at one k-point, among the states within 0.1 eV of the edge.", "The moments are held in their order, which a real crystal may have lost at 300 K. Another order, even of nearly the same energy, can halve or double a heavy mass.", "Values are capped at 50 mₑ. A heavier mass is only rough, and the interpolation's noise can make it far too light.", "These masses can depend strongly on the U, and with the same U two codes differed by a quarter in one of our tests. Real carriers in such a crystal may hop as small polarons, which are left out.", "Coordinates of k are in the reciprocal axes of the conventional cell.", "The remaining notes are on the crystal's structure and ground state.", "In our tests on five chlorides and bromides, the gap in r²SCAN with a U was up to 1.5 eV too narrow. We have tested no fluoride, whose gap may be several eV too narrow.", "r²SCAN+U can choose the wrong magnetic order, or give one to a crystal that really has none.", "A U can give moments to a compound with one d electron that really has none, as it does the metal SrVO₃, and VO₂, whose ions really pair."], "caution": "Some of these results are doubtful; see the notes after them.", "values": {"electron_mass_mₑ": 45, "electron_masses_by_direction_mₑ": {"along b": 31, "along a": 36, "along c": "over 50"}, "electron_density_of_states_mass_mₑ": 26, "effective_density_of_conduction_states_at_300_K_per_cm3": 3.4e+21, "conduction_bottom_at": "Γ", "distance_to_the_next_conduction_band_of_its_spin_eV": 0.0, "hole_mass_mₑ": 25, "hole_masses_by_direction_mₑ": {"along b": 9.4, "along a": "over 50", "along c": "over 50"}, "hole_density_of_states_mass_mₑ": 22, "effective_density_of_valence_states_at_300_K_per_cm3": 2.6e+21, "valence_top_at": "zone-boundary point k = (0, 0.5, 0)", "distance_to_the_next_valence_band_of_its_spin_eV": 0.0}, "structure": {"cell": {"a": 4.961, "b": 5.801, "c": 11.009}, "sites": [["Na", "4a", 0, 0, 0], ["Ti", "4c", 0, 0.3334, 0.25], ["F", "8d", 0.1794, 0.3097, 0.0991], ["F", "8d", 0.2447, 0.0757, 0.3159]], "relaxed_in": "r²SCAN+U (U = 1.4 eV on Ti)", "starting_structure": "a measured one from the Crystallography Open Database"}, "ground_state": {"method": "r²SCAN+U", "program": "dft", "energy_above_hull_meV_per_atom": 0, "magnetic_order": "antiferromagnetic"}, "notes_on_the_results": {"notes": ["Electrons, whose edge lies at Γ: 30.6 mₑ along b, 36.2 along a and 160 along c, with a harmonic mean of 44.9. Their density-of-states mass, with all bands and valleys, is 26.2 mₑ. At the edge's own wavevector, the next band of its spin lies 0.03 eV higher. Among the states within 0.1 eV of the edge, that vertical distance falls to zero.", "Holes, whose edge lies at the zone-boundary point k = (0, 0.5, 0): 9.40 mₑ along b, 78 along a and 22000 along c, with a harmonic mean of 25.1. Their density-of-states mass, with all bands and valleys, is 22.1 mₑ. Two bands of one spin meet at the edge.", "A check of the slopes at some points suggests that the interpolation makes the electrons about 9% too heavy."], "on_the_method": {"known_error": "We have no test on magnets or on bands as narrow as its electrons' and holes', whose masses depend strongly on the functional and the U, and whose real carriers often hop as small polarons."}}, "run_times": {"this_property": ["r²SCAN+U single point with band energies, 4 runs (24 atoms, 120 k-points, spin-polarised): from 32 s (bands at 40 k-points) to 2.3 min (bands at 320 k-points) on 16 vCPUs (AMD EPYC), summing to 5.3 min.", "BoltzTraP2, band interpolation and Boltzmann transport (24 atoms, 12 bands, 40 irreducible k-points): 6 s on 4 vCPUs (AMD EPYC).", "Together these used 85 vCPU-minutes."]}}